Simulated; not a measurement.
{"formula": "Li2C2O4", "space_group": "P2_1/c", "property": "band gap under pressure", "method": {"name": "r²SCAN, from cells of slightly less and more volume with the shape and atoms relaxed, at 0 K", "program": "dft", "known_error": "In our tests of r²SCAN on nine mostly stiff crystals without moments, the gap's dE/d ln V was on average 1.0 eV from the measured one and its dE/dP 7 meV per GPa, though a soft crystal's error per GPa can be many times that."}, "notes": ["The remaining notes are on the crystal's structure and ground state.", "The gap in r²SCAN is typically 20 to 30% too narrow, by our tests."], "structure": {"cell": {"a": 3.327, "b": 5.145, "c": 9.304, "beta": 104.84}, "sites": [["Li", "4e", 0.1396, 0.0226, 0.2097], ["C", "4e", 0.4037, 0.1343, 0.5096], ["O", "4e", 0.1514, 0.2252, 0.3976], ["O", "4e", 0.5126, 0.2354, 0.6368]], "relaxed_in": "r²SCAN", "starting_structure": "a calculated one from the Materials Project"}, "values": {"gap_slope_with_pressure_meV_per_GPa": null, "gap_slope_with_log_volume_eV": null, "least_direct_gap_slope_with_log_volume_eV": null, "hydrostatic_bulk_modulus_GPa": null}, "ground_state": {"method": "r²SCAN", "program": "dft", "energy_above_hull_meV_per_atom": 59, "band_gap_eV": 4.01, "magnetic_order": "none"}, "notes_on_the_results": {"notes": ["Under pressure the stress doesn't follow the strain smoothly, as happens near a transition, so the numbers that follow may be far off, and don't count as results. With 2% less and more volume (steps of 0.02 in ln V), and the shape and atoms relaxed, the pressure changes by +0.56 and −0.11 GPa, which is a bulk modulus of 16.8 GPa. Each 1% of volume changes a by 0.95%, b by −0.08% and c by 0.26%, and the angles too. The r²SCAN gap changes by −57 meV when squeezed and by +91 meV when stretched. Those make no single slope. The squeezed side alone gives a dE/d ln V of 2.87 eV and the stretched side 4.53, and neither counts as a result. The least direct gap changes by −59 meV when squeezed and by +94 meV when stretched. Those make no single slope. The squeezed side alone gives a dE/d ln V of 2.93 eV and the stretched side 4.69, and neither counts as a result."]}, "run_times": {"this_property": ["r²SCAN relaxation in a fixed cell, 9 runs (16 atoms, 240 k-points): from 9 s (4 steps) to 18 s (6 steps) on 16 vCPUs (AMD EPYC), summing to 2.1 min.", "r²SCAN single point with band energies, 3 runs (16 atoms, 60 k-points): from 9 s to 10 s (both of those: bands at 62 k-points) on 4 vCPUs (AMD EPYC), summing to 29 s.", "Together these used 36 vCPU-minutes."]}}